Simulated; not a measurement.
{"formula": "Ti2MnRu", "space_group": "Fm-3m", "property": "optical response and colour of a metal", "method": {"name": "r²SCAN", "program": "dft", "known_error": "In our tests on 21 metals, its reflectance near 633 nm missed the measured one by 4 percentage points in the median, but by 19 to 28 in copper, TiN and AuAl₂, and in an earlier test by 38 in VN."}, "notes": ["The spectrum is that of independent particles, without local fields or spin–orbit coupling. The free electrons' damping isn't calculated, but taken as 0.1 eV. The transitions between bands are smeared by 0.1 eV, and their lifetimes, which would smooth peaks and dips, are left out.", "A reflectance is a flat surface's at normal incidence, and the colour is that of its mirror reflection in daylight. They and ε are means over polarisations. The film is free-standing and has that mean ε, and the sunlight is AM1.5G. The sphere is far smaller than the wavelength, and a value for a range is a mean over photon energy. The dip is the lowest clear local minimum from 390 to 750 nm, and its place is only rough.", "These are the figures of the magnetic order that is given, and can change much with that order. The plasma energy and colour can be far off if the moments are false.", "The lowest plasmon is taken as the first energy at which ε₁ rises through zero with an ε₂ under 2, or under 5 if that zero is sharp. The strongest peak of energy loss can lie far higher. Over 8 eV ε₁ often grazes zero, so the plasmon can be many eV wide, and another zero could have counted. Its energy hasn't been tested against measurement.", "The remaining notes are on the crystal's structure and ground state.", "r²SCAN can give a metal moments that are too large, or that the real one lacks, and can choose the wrong order."], "structure": {"cell": {"a": 6.071}, "sites": [["Ti", "8c", 0.25, 0.25, 0.25], ["Mn", "4a", 0, 0, 0], ["Ru", "4b", 0.5, 0.5, 0.5]], "relaxed_in": "r²SCAN", "starting_structure": "a calculated one from the Materials Project"}, "values": {"unscreened_plasma_energy_of_free_electrons_eV": 5.16, "lowest_plasmon_eV": 10.37, "interband_onset_eV": null, "reflectance_percent": {"450 nm": 53, "550 nm": 53, "633 nm": 52, "650 nm": 52}, "permittivity_at_633_nm": {"ε1": 6.5, "ε2": 22}, "dip_in_reflectance": {"wavelength_nm": 620, "reflectance_percent": 52}, "interband_ε2": {"0.5 eV": 41, "0.75 eV": 41, "1 eV": 24, "1.25 eV": 31, "1.5 eV": 31, "2 eV": 22, "3 eV": 25, "5 eV": 14}, "colour_CIELAB": {"L*": 78, "a*": 0, "b*": -1, "C*": 1}, "sunlight_absorbed_by_an_opaque_piece_percent": 42, "daylight_through_a_10_nm_film_percent": 19, "absorption_of_a_small_sphere_in_water_um2_per_um3": {"400 to 700 nm": 9.5, "700 to 1350 nm": 4.7}, "mean_interband_ε2_from_800_to_2500_nm": 32}, "ground_state": {"method": "r²SCAN", "program": "dft", "energy_above_hull_meV_per_atom": 27, "magnetic_order": "ferromagnetic"}, "notes_on_the_results": {"notes": ["The mean ε₁ first rises through zero at 1.05 eV, but with an ε₂ of 27 that is too damped to count as a plasmon. The lowest zero that is sharp, or has little loss, is the plasmon at 10.37 eV.", "Up to 8 eV, the mean ε₂ of the transitions between bands has a local peak of 33 at 1.4 eV. It is already over 1 at 0.3 eV, the lowest energy that is looked at, so no onset is given. A clear window, in which it stays under 1 just above the plasmon, is looked for only where the plasmon lies under 5 eV.", "The absorption of a small sphere of it in water has no strong, clear peak between 0.5 and 5 eV, but rises to 32 μm² per μm³ by 5 eV. The sphere's plasmon needs ε₁ near −3.5 and a small ε₂.", "The remaining notes are on the crystal's structure and ground state.", "Another structure of this formula, one from OQMD in space group P4/mmm, lies 24 meV per atom below the crystal."]}, "run_times": {"this_property": ["r²SCAN single point with independent-particle optics (4 atoms, 16×16×16 k-mesh, 67 bands, k·p interpolation between the k-points, spin-polarised): 1.9 min on 4 vCPUs (Intel Xeon)."]}}